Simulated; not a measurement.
{"formula": "TbWC2", "space_group": "Pnma", "property": "optical response and colour of a metal", "method": {"name": "r²SCAN", "program": "our DFT code", "known_error": "In our tests on 21 metals, its reflectance near 633 nm missed the measured one by 4 percentage points in the median, but by 19 to 28 in copper, TiN and AuAl₂, and in an earlier test by 38 in VN."}, "notes": ["The spectrum is that of independent particles, without local fields or spin–orbit coupling. The free electrons' damping isn't calculated, but taken as 0.1 eV. The transitions between bands are smeared by 0.1 eV, and their lifetimes, which would smooth peaks and dips, are left out.", "A reflectance is a flat surface's at normal incidence, and the colour is that of its mirror reflection in daylight. They and ε are means over polarisations. The film is free-standing and has that mean ε, and the sunlight is AM1.5G. The sphere is far smaller than the wavelength, and a value for a range is a mean over photon energy.", "The 4f electrons of Tb are held in the core, so every transition from or to them is missing.", "The lowest plasmon is taken as the first energy at which ε₁ rises through zero with an ε₂ under 2, or under 5 if that zero is sharp. The strongest peak of energy loss can lie far higher. Over 8 eV ε₁ often grazes zero, so the plasmon can be many eV wide, and another zero could have counted. Its energy hasn't been tested against measurement.", "The remaining notes are on the crystal's structure and ground state.", "Tb is calculated as trivalent, with its 4f electrons held in the core, so their moment and levels are left out. Its PAW file is pslibrary's, regenerated with an added f projector that was set by agreement with VASP.", "The ground state's values with spin–orbit coupling are our DFT code's without it, plus the changes that VASP finds in r²SCAN, since our DFT code can't add it with our PAW files that hold 4f electrons in the core."], "values": {"unscreened_plasma_energy_of_free_electrons_eV": 3.2, "least_unscreened_plasma_energy_over_polarisations_eV": 2.46, "polarisation_of_plasmon_and_onset": "along b", "lowest_plasmon_eV": 17.05, "interband_onset_eV": null, "reflectance_percent": {"450 nm": 44, "550 nm": 46, "633 nm": 49, "650 nm": 49}, "permittivity_at_633_nm": {"ε1": 5.4, "ε2": 19}, "interband_ε2": {"0.5 eV": 54, "0.75 eV": 38, "1 eV": 22, "1.25 eV": 12, "1.5 eV": 13, "2 eV": 18, "3 eV": 14, "5 eV": 9.3}, "colour_CIELAB": {"L*": 74, "a*": 1, "b*": 3, "C*": 3}, "sunlight_absorbed_by_an_opaque_piece_percent": 50, "daylight_through_a_10_nm_film_percent": 27, "width_of_hyperbolic_range_eV": 0.0, "absorption_of_a_small_sphere_in_water_um2_per_um3": {"400 to 700 nm": 14, "700 to 1350 nm": 6.7}, "mean_interband_ε2_from_800_to_2500_nm": 26}, "structure": {"cell": {"a": 5.732, "b": 3.391, "c": 10.786}, "sites": [["Tb", "4c", 0.0865, 0.25, 0.1371], ["W", "4c", 0.4036, 0.25, 0.8888], ["C", "4c", 0.1596, 0.25, 0.7527], ["C", "4c", 0.2188, 0.25, 0.4819]], "relaxed_in": "r²SCAN", "starting_structure": "a calculated one from the Materials Project"}, "ground_state": {"method": "r²SCAN", "program": "our DFT code", "energy_above_hull_meV_per_atom": 5, "magnetic_order_without_4f_moments": "none"}, "notes_on_the_results": {"notes": ["The free electrons' plasma energy is 3.20 eV (2.5 along a, 3.7 along b and 3.3 along c). The plasmon is given for light polarised along b, where the crystal conducts best. That polarisation's ε₁ first rises through zero at 1.22 eV, but with an ε₂ of 10 that is too damped to count as a plasmon. The lowest zero that is sharp, or has little loss, is the plasmon at 17.05 eV.", "Up to 8 eV, the mean ε₂ of the transitions between bands has a local peak of 20 at 1.8 eV. For light polarised along b, the ε₂ of the transitions between bands is already over 1 at 0.3 eV, the lowest energy that is looked at, so no onset is given. A clear window, in which it stays under 1 just above the plasmon, is looked for only where the plasmon lies under 5 eV.", "At 633 nm, depending on the polarisation, it reflects 48% along a, 47% along b and 52% along c, a contrast of 5 points.", "Between 0.5 and 5 eV, a small sphere of it in water absorbs with its most prominent peak at 1.24 eV, where its cross-section for each volume is 9.0 μm² per μm³ and ε is 0.59 + 10i for the polarisation that absorbs most. By 5 eV that cross-section has risen further, to 42. The sphere's plasmon needs ε₁ near −3.5 and a small ε₂.", "From 2.93 eV to 4.01 eV, ε₁ is negative for one polarisation and positive for another, and that is the widest of several such stretches. But to count as hyperbolic it has to be larger in size than ε₂ in both, and no such range is 0.05 eV wide. Within that stretch it comes nearest at 3.12 eV, where ε is 3.2 + 12i along a, 3.8 + 12i along b and −2.3 + 14i along c."]}, "run_times": {"this_property": ["Our DFT code, r²SCAN single point with independent-particle optics (16 atoms, 288 k-points, 106 empty bands): 29 min on 4 vCPUs (AMD EPYC)."]}}